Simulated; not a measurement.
{"formula": "AgSiTeO6", "space_group": "C2/c", "property": "surface energy and band edges", "of": {"face": "(0 0 1)", "termination": "half a plane of Ag, with 3 O at 1.40 Å beneath it as cut"}, "method": {"name": "r²SCAN on a slab, with HSE06 for the band edges that are marked so", "program": "dft", "known_error": "Magnets with a gap are untested, and on ten faces of other crystals ionisation energies were on average 0.8 eV too low in r²SCAN and 0.4 eV off in HSE06, and up to 1.7 and 1.1 too low."}, "notes": ["The slab was started in the crystal's magnetic order, and no other was tried at the face.", "The band edges are the crystal's own, and leave out the face's states in the gap.", "The moments are sizes, for each element's outermost atoms, however deep those lie. Each is within a sphere whose radius is about 0.4 of its atom's shortest bond, so a change in that bond at the face changes the value by that alone.", "The cut leaves half of one plane on each side, and a face that ends in a whole plane can have very different values.", "The cut breaks 14.2 Ag–O (2.18 to 2.59 Å) bonds per nm², for the two new faces together.", "The slab's atoms weren't shaken in DFT, so any distortion that orders the orbitals at the face may have been missed. In our tests with a U on six faces whose ions have a choice of orbitals, shaking lowered two surface energies, by 12 and 23%.", "The slab is bare and stoichiometric. A learned potential (PET-OMat) chose its cut and starting positions, from which r²SCAN relaxed it, with its middle held. A reconstruction may have been missed.", "The values leave out spin–orbit coupling.", "The remaining notes are on the crystal's structure and ground state.", "r²SCAN can choose the wrong magnetic order, or give one to a crystal that really has none."], "caution": "The crystal's structure or ground state is in some doubt; see the notes after the results.", "structure": {"cell": {"a": 4.928, "b": 8.588, "c": 9.678, "beta": 93.06}, "sites": [["Ag", "4a", 0, 0, 0], ["Si", "4e", 0, 0.3031, 0.25], ["Te", "4e", 0, 0.6387, 0.25], ["O", "8f", 0.1368, 0.4622, 0.3555], ["O", "8f", 0.1818, 0.1618, 0.3582], ["O", "8f", 0.216, 0.213, 0.8521]], "relaxed_in": "r²SCAN", "starting_structure": "a calculated one from the Alexandria database", "slab": {"atoms": 108, "thickness_A": 29.0, "surface_cell": {"a": 4.93, "b": 8.59, "gamma": 90.0}}}, "values": {"surface_energy_J_per_m2": 0.79, "ionisation_energy_eV": 6.82, "electron_affinity_eV": 6.09, "ionisation_energy_hse06_eV": 8.14, "electron_affinity_hse06_eV": 6.03, "gap_at_face_eV": 0.2, "filled_surface_states_above_valence_top_eV": 0.3, "empty_surface_states_below_conduction_bottom_eV": 0.24, "tensile_surface_stress_averaged_over_directions_N_per_m": -1.2, "outer_atoms_move_out_from_slab_middle_A": {"Ag": -0.28}, "moment_within_spheres_of_topmost_atoms_μB": {"Ag": 0.04}, "their_moment_within_spheres_in_the_crystal_μB": {"Ag": 0.49}}, "ground_state": {"method": "r²SCAN", "program": "dft", "energy_above_hull_meV_per_atom": 69, "magnetic_order": "antiferromagnetic", "kind_of_order_is_decided_in_this_method": false}, "notes_on_the_results": {"notes": ["The remaining notes are on the crystal's structure and ground state.", "The crystal's relaxation began in space group P-31c with 18 atoms in the primitive cell, and didn't keep that symmetry.", "The magnetic order is undecided, since the states that were compared may fill their orbitals differently.", "Against the structure on which the magnetic orders were first compared, the lowest one's relaxation strains the crystal by up to 3.0% and shifts atoms by up to 0.28 Å.", "Without a U, the gap in r²SCAN of a compound with moments on an open d shell can be several times too narrow."]}, "run_times": {"this_property": ["The learned potential PET-OMat, first guess at the structure, which DFT may not use (36 atoms): 13 s on 4 vCPUs (AMD EPYC).", "The learned potential PET-OMat, screening and relaxations of candidate slabs, 5 runs: from 9 s (at most 96 atoms) to 16 min (at most 200 atoms, 12 faces) on 16 vCPUs, summing to 25 min.", "r²SCAN relaxation in a fixed cell, 6 runs (spin-polarised, cell with vacuum): from 2.4 min (108 atoms, 9 k-points, 9 steps) to 16 min (180 atoms, 9 k-points, 9 steps) on 16 vCPUs, summing to 40 min.", "r²SCAN single point, 12 runs (spin-polarised): from 21 s (36 atoms, 72 k-points) to 7.3 min (180 atoms, 9 k-points, cell with vacuum) on 16 vCPUs, summing to 30 min.", "r²SCAN single point with band energies, 5 runs (spin-polarised): from 12 s (36 atoms, 20 k-points, bands at 1 k-point) to 16 min (108 atoms, 24 k-points, bands at 29 k-points, cell with vacuum) on 16 vCPUs, summing to 25 min.", "HSE06 single point with band energies (36 atoms, 20 k-points, bands at 5 k-points, spin-polarised): 2.6 min on 16 vCPUs (Intel Xeon).", "HSE06 single point, 3 runs (spin-polarised, cell with vacuum): from 6.2 min (72 atoms, 8 k-points) to 19 min (108 atoms, 4 k-points) on 16 vCPUs, summing to 34 min.", "Together these used 42 vCPU-hours.", "These runs were for 3 cuts of its faces together."]}}